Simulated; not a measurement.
{"film": "TiSi2", "face": "C49-TiSi₂(021)", "precursor": "TiCl4", "co_reactants": ["SiH4"], "about": "A calculated cycle of thermal atomic layer deposition (ALD), in growth on one face of the film itself, so it says nothing of nucleation on another material. Its values are calculated, and use a measurement only where they say so. The precursor and the process may never have been tried, and volatility wasn't calculated. * marks an adsorbed species, (g) a gas and (s) a solid. Formulas show which atoms are joined, and no multiple bonds.", "caveat": "In rev-vdW-DF2's tests of this slab with Cl, CO and an adatom, a finer k-mesh than the energies' moved an energy of adsorption by up to 0.010 eV (0.7%), a wider cell (where the site was the same) by 0.01 eV (0.8%), and more held layers by 0.04 eV (3.3%), where the percentages are of those energies' mean size. By rev-vdW-DF2's static energies this ending would take up more Si even at the film's Si-poor limit, so a lone fragment here binds to a face that would probably be partly covered. The solid TiSi2 of a cycle's reactions is the usual form, against which this one's static energy is -0.015 eV an atom in rev-vdW-DF2. The film is taken to be this form of the crystal, though it may grow in another, or be amorphous.", "series": ["Thermal ALD on C49-TiSi₂(021) with SiH4, in which the metal's precursor changes", "Thermal ALD on C49-TiSi₂(021) from TiCl4, in which the co-reactant changes", "Thermal ALD from TiCl4 and SiH4, in which the film or its face changes"], "conditions": "TiCl4 at 10 Pa for 2 s, then SiH4 at 100 Pa for 10 s, each followed by 5 s in vacuum.", "method": {"slab": "The slab was cut from the crystal at rev-vdW-DF2's lattice (a = 3.537, b = 13.585, c = 3.572 Å), and is 8.6 Å thick, with its lowest 56% of atoms held and Si outermost. In rev-vdW-DF2 it had the lowest surface energy, by only 0.1%, of 34 endings of 9 low-index faces that aren't polar, each in its smallest cell, at chemical potentials midway between those of the film's equilibria with its two neighbouring solids.", "dft": "Plane-wave PAW DFT in our DFT code. Each adsorbed fragment and each step was calculated alone on a slab about 11 to 14 Å wide. Learned potentials proposed poses and paths, and rev-vdW-DF2 gave the structures and the adsorbates' harmonic vibrations. r²SCAN+rVV10, optB88-vdW and RPBE are single points on those. optB88-vdW is close kin to rev-vdW-DF2, so their agreement shows little. RPBE has no dispersion, and can leave a molecule unbound on those structures, which acts as a false barrier to its landing, so its kinetics means little for bulky precursors.", "network": "The steps were listed by rule: the loss of each ligand, the scissions of small fragments, chosen transfers of H and of ligands, and the ways to volatile products. A step outside that list may be faster. A metal complex or silane that any of our cycles doses is taken only in the pose in which it lands, even where a step makes it on the face. Some have a form that is lower by 0.2 to about 2 eV, so such a step can be far too slow.", "rates": "Harmonic transition-state theory, on the adsorbates' own modes less a saddle's lowest, with those under 50 cm⁻¹ raised to that, and ideal gases with their full entropy. There's no tunnelling, and equivalent paths count once. Diffusion and a molecule's landing in its adsorbed state are assumed to have no barrier. An atom joins or leaves a solid, with no barrier, as a bare adatom. On a flat face a lone one usually lies well above the solid, so the last ligand may leave more easily at a real step or island. A metal atom can also do so with one of the face's O, as at a kink, and in a further run with one halogen. Either can give etching, which may or may not be real. Where DFT's layers of a compound film's own elements, or of Al or Zn, gather into islands, atoms also pass straight between those and the solids, which can speed etching as well as growth, though a step's values are a lone adatom's. Other atoms first have to leave theirs.", "simulation": "Our own mean-field rate equations, with 15 sites a nm² and nothing fitted to measurements, ran from the clean face for up to 100 cycles. Residues can go on building up for thousands, so even a growth that isn't marked as still changing may later fall, or stop. By-products never return, one with a metal, Si or B but no C or H leaves no faster than its vapour pressure in that functional allows (where it isn't also a reactant, and the calculated solids and 100 Pa of O2 can make it up; RPBE's is often many powers of ten above the others', and can give false etching), and the face keeps its structure. In a cycle, residues stay on top and block the face, and a solid that their chemical potentials favour is only noted. The precursor was also run by itself, on the steps that all its cycles on this face share, and once more with its metal's carbides, nitrides, oxides and phosphides free to grow and one atomic layer of the film within reach. Any carbon of its own can also become graphite, with no barrier, in a third such run, and in no other. In those three its own O, and its N except on a nitride, are crowded as its other fragments are. No other solid has a surface of its own, so the model can miss the growth of an oxide that ends a real window. The cycles ended sooner only where they repeated exactly, or were very slow to integrate. Any others are marked as still changing if their deposit varied by over 5% plus 0.005 atoms a nm² in the last 30, unless they swing. A swing's mean can depend on the time steps. The metal and each calculated compound of the film's two elements can grow, with no barrier to nucleation or to mixing, though a bare metal atom reaches a compound only through its pure solid, and one atomic layer of the earlier film can react in each cycle, or in the whole of a reactant's run by itself. Many windows rest on that depth. Si or B that nothing takes up stays adsorbed, so its dose limits itself by assumption. Bare foreign adatoms that are under 1e-20 a site name no solid, unless the face also holds islands of them, or bare carbon chains.", "crowding": "A fragment's binding weakens as in DFT's layers of it, or of one with the same two or more atoms other than H, and steeply beyond the densest, which a small cell can make too sharp for a large ligand. Any other, and NH3, is raised by the layer's spreading pressure times its van der Waals footprint, and if it's volatile by at most its binding. Any attraction in DFT's layers is left out, unless single atoms gather into islands. A gas with a calculated vapour pressure counts as volatile above 1e-4 Pa, a sharp switch that can itself start or stop the growth. Only this cycle's own layers lend their curves, so another cycle on this face may crowd the same fragment differently. A molecule that may lie on top of the layer takes almost no room, so one that evaporates slowly can pile up past a layer. A metal complex's saddle is raised as its reactants are, and any other by the mean of its two sides. There are no hydrogen bonds between unlike species, so NH3 and H2O are hindered too much. In 5678 of our rev-vdW-DF2 calculations of a fragment or a saddle in a layer of another, made after this rule was chosen, the mean rise was 0.52 eV, and 0.80 eV by this rule, whose mean error was 0.50 eV (77% of the rises' mean size). 40% of those layers were of O, CO, Cl or F, and 75% on pure metals. A full layer can jam, since a step's products need their whole size in it, which can give a false lack of growth. Growth can be very sensitive to those sizes: making one residue 7% smaller cut one cycle's a hundredfold, and giving fragments that differ only in H their own sizes, in place of one, moved some onsets by over 200 K, in several functionals alike. The model also assumes that H crowds only H, that bare metal atoms crowd only each other, that a co-reactant's own O, N, halogen, Si, B, Al or Zn species crowd only each other (but for O beside a halide or oxide precursor), and that all the rest crowd each other. In DFT's layers those groups do crowd each other. The assumption stands in for a real layer's defects and for reactions on top of it, so the groups' amounts can add up to more than a real face holds. One further run has a single group."}, "checks_against_measurements": ["This model missed our pass mark against published processes (70% of each outcome right, and temperatures within 50 K, better than guessing their median and 75% in order). So did an earlier version, whose cases guided its changes. It ran at its own doses, on flat faces, and is fitted to no case, but wasn't built blind to any. Growth counted, self-limited or not, at any temperature that the paper tried, unless one foreign solid stayed favoured. The figures are rev-vdW-DF2's. Its new cases are too few for a pass. Of 6 processes that grew the metal, it grew it in 3, but all of those are just old cases with one more dose. In 6 that grew an oxide or a nitride, it grew no metal, but nothing else either. For 7 precursors, its temperatures of decomposition were a mean 219 K from the published ones (42% of the absolute temperature; +162 K with its sign), or 120 K (23%; +40 K) if their carbon can become graphite, against 85 K for guessing their median. Many of the published ones are only upper bounds, and one is disputed. On the old cases, which are no test of the changes, it grew the metal in 19 of the 24 that did (RPBE in 4, and rev-vdW-DF2 in 2 if every adsorbate crowds every other), and wrongly in 3 of the 11 that didn't. It was off by 78 K (16%; +58 K) in 18 lowest reported temperatures of growth, against 47 K for guessing, and by 267 K (50%; +255 K) in 8 of decomposition, or 126 K (24%; +37 K) with graphite, against 86 K. Temperatures outside 50 to 650 °C count as those ends, and without graphite 9 of the 15 precursors didn't decompose below 650 °C. Most of the processes that grew the metal burn the ligands of Ru, Rh or Ir, and none confirms the model's growth from a chloride, or of a silicide or an aluminide.", "The model also missed our pass mark on published processes for Co, Cu, Ni, Pt, W and four nitrides, with no silicide or aluminide among them. They were listed beforehand, but the model was then changed after runs on closely related cycles, and a few weren't calculated. In rev-vdW-DF2 it grew the metal in 13 of 15 that did (7 if every adsorbate crowds every other, and 4 in RPBE), though two of those were only a Cu precursor's own decomposition. The count stayed at 13 until more of nitrogen's steps were added, which made it 14, but that came after these results had been seen, so the gain is no test. It grew the metal in just 2 of 12 more that had been set aside as poorer tests. It grew a conducting nitride in 2 of 10 that did, and only from 450 °C. Of 28 that gave an oxide, another nitride or nothing, it wrongly grew the conductor in 11 (4 with that crowding), and nothing in 14. With O₂ or O₃ as the only co-reactant, all 12 processes of Co, Cu, Ni and W really gave oxides, but it gave the metal in 7. It was off by a mean 122 K (23% of the absolute temperature; +89 K with its sign) in 11 lowest reported temperatures of growth, most of all on the nitrides, against 79 K for guessing their median. In 11 temperatures of decomposition, many only bounds and none on Cu or Ni, it was off by 264 K (51%; +264 K), or 135 K (26%; +84 K) with graphite, against 66 K. Those figures count as 650 °C the 2 that didn't grow below that, and the 7 that didn't decompose (1 with graphite).", "Against the tabulated enthalpies of 26 whole reactions of 12 precursors (halides, carbonyls and RuO₄), for each molecule of precursor, the mean absolute error was 1.57 eV (47% of the mean size) in rev-vdW-DF2, 1.59 (47%) in r²SCAN+rVV10, 1.94 (57%) in optB88-vdW and 1.76 (52%) in RPBE. Every one was too far uphill in every method, so the methods' spread doesn't show this error. VASP repeated three of them in all but RPBE, and was a further 0.05 to 0.36 eV uphill (2% to 13% of the error). In rev-vdW-DF2, 93 differences between them of over 0.3 eV (5.1 on average) were 15% off, and 95% had the right sign. So rev-vdW-DF2 missed our pass mark (0.5 eV and 15%). For 3 that burn two precursors' ligands, the mean absolute error was 5.53 eV (8.9% of the mean size) in rev-vdW-DF2, 4.46 (7.1%) in r²SCAN+rVV10, 5.67 (9.1%) in optB88-vdW and 4.88 (7.8%) in RPBE. So rev-vdW-DF2 missed our pass mark (the same).", "Against 15 barriers of small molecules on Ru, Rh, Ir and NiAl, derived from measurements (three are those of functionals that match molecular beams, one of them RPBE), the mean absolute error was 0.41 eV (46% of the mean size) in rev-vdW-DF2, 0.50 (55%) in r²SCAN+rVV10, 0.35 (39%) in optB88-vdW and 0.16 (18%) in RPBE. On average rev-vdW-DF2 put the 7 from the gas 0.56 eV (77%) too low, the 5 splittings on the surface 0.29 eV (31%) too low and the 3 recombinations 0.28 eV (22%) too high. In rev-vdW-DF2, 29 differences between them of over 0.2 eV (0.87 on average) were 58% off, and 86% had the right sign. So rev-vdW-DF2 missed our pass mark (0.2 eV and 25%, with differences under 50% off and 85% right in sign). RPBE met it. Trends between faces are barely tested. No measured case had a halogen, a precursor or a large ligand, or was on Mo or a silicide.", "Against 9 binding energies of H, O and small molecules on Ru, Rh and Ir, derived from measurements, the mean absolute error was 0.33 eV (29% of the mean size) in rev-vdW-DF2, 0.49 (43%) in r²SCAN+rVV10, 0.33 (29%) in optB88-vdW and 0.29 (25%) in RPBE. In rev-vdW-DF2, all of them were too strong. RPBE's error is mostly that of NH₃ and two alkanes, which it binds too weakly or not at all. In rev-vdW-DF2, 7 differences between them of over 0.2 eV (0.61 on average) were 25% off, and 100% had the right sign. So rev-vdW-DF2 missed our pass mark (0.2 eV and 25%, with differences under 50% off and 85% right in sign). Trends between faces are barely tested. No measured case had a halogen, a precursor or a large ligand, or was on Mo or a compound."], "this_network": {"fragments": 25, "steps": {"with a saddle": 30, "with no saddle on their lowest proposed path": 1, "with an estimated top": 2, "dropped, since a fragment of theirs falls apart by itself": 1}, "layers": 7}, "how_steps_are_given": "Each functional's list is the reaction energy and the barrier (electronic, in eV), and log10 of the rate constant per second at 200, 300 and 400 °C. All are for the bare face, and count from reactants that lie apart, so crowding changes them. A rate is the constant times each reactant's coverage, and a landing's is for one site at its dose's pressure. The bonds and the prefactor are rev-vdW-DF2's, and the prefactor goes with the electronic barrier at 300 °C. The lists of fastest steps rank only scissions, chosen transfers and desorption, and not additions or most other reverse steps, which may be faster.", "cycle": {"simulation": "rev-vdW-DF2's at 350 °C", "outcome": "self-limited growth", "its last cycle's balance for each Ti atom, to two figures, without traces but with side reactions, which an endless supply of gas can make huge": "1.1 TiCl4(g) + 4 SiH4(g) → TiSi2(s) + 0.098 TiCl3(g) + 2 SiCl2(g) + 8.1 H2(g)", "route": "One closed route along that cycle's net flows, for one unit of TiSi2. Others run beside it, so its net reaction needn't be the balance.", "net": {"reaction": "TiCl4(g) + 4 SiH4(g) → TiSi2(s) + 2 SiCl2(g) + 8 H2(g)", "electronic energy, and free energy at 200, 300 and 400 °C with each gas at 1 bar, in eV": {"rev-vdW-DF2": [2.32, -0.75, -1.33, -1.92], "r²SCAN+rVV10": [3.18, 0.11, -0.47, -1.06], "optB88-vdW": [2.87, -0.21, -0.78, -1.37], "RPBE": [2.94, -0.14, -0.71, -1.3]}, "agreement": "The functionals agree on the sign at 300 °C, where they differ by up to 0.86 eV, or 105% of its mean size.", "by_other_methods": {"about": "Enthalpy at 298 K, partly from measurement. The gases and the solid's free atoms are in each method, in Gaussians, with rev-vdW-DF2's vibrations. The atoms condense by their elements' measured enthalpies of sublimation (CRC Handbook, 2000), and a compound forms from its elements in rev-vdW-DF2. It has no spin–orbit coupling, whose lowering of a heavy atom would put deposition further downhill. No rate or simulation uses it. Against the tabulated enthalpies of 12 reductions of gaseous halides and oxides by H₂, the mean absolute error was 0.46 eV (20% of the mean size) in ωB97M-V, 0.55 (23%) in ωB97M(2) and 0.35 (15%) in CCSD(T). So ωB97M-V missed our pass mark (0.5 eV and 15%). On the 26 reactions by which the slabs' methods were checked, the mean absolute error was 0.72 eV (21% of the mean size) in ωB97M-V, 0.85 (25%) in ωB97M(2) and 0.32 (9.4%) in CCSD(T). On the 3 that burn ligands, the mean absolute error was 1.68 eV (2.7% of the mean size) in ωB97M-V, 1.68 (2.7%) in ωB97M(2) and 0.32 (2.1%) in CCSD(T) (on the 1 that gave a value). No scored case had Rh or Ir.", "enthalpy_at_25_°C_eV": {"CCSD(T)": 1.89, "ωB97M-V": 1.37, "ωB97M(2)": 1.98}}}, "doses": [{"dose": "TiCl4", "sum": "TiCl4(g) + 4 Si* → TiSi2(s) + 2 SiCl2(g)", "steps": [{"step": "TiCl4(g) → TiCl4*", "rev-vdW-DF2": [-0.44, 0.0, 3.8, 3.7, 3.7], "r²SCAN+rVV10": [-0.45, 0.0, 3.8, 3.7, 3.7], "optB88-vdW": [-0.56, 0.0, 3.8, 3.7, 3.7], "RPBE": [0.24, 0.24, -2.0, -1.3, -0.8]}, {"step": "TiCl4* → TiCl3* + Cl*", "rev-vdW-DF2": [-1.39, 0.0, 12.5, 12.4, 12.3], "r²SCAN+rVV10": [-1.55, 0.0, 12.9, 12.7, 12.6], "optB88-vdW": [-1.29, 0.02, 11.7, 11.8, 11.8], "RPBE": [-0.34, 0.54, 6.2, 7.2, 7.9], "bonds_at_the_saddle": "Ti–Cl 2.37 Å", "log10_prefactor": 12.4}, {"step": "TiCl3* → TiCl2* + Cl*", "rev-vdW-DF2": [-0.18, 0.45, 8.2, 9.0, 9.6], "r²SCAN+rVV10": [-0.18, 0.53, 7.3, 8.3, 9.0], "optB88-vdW": [-0.02, 0.43, 8.4, 9.2, 9.7], "RPBE": [-0.4, 0.09, 12.0, 12.2, 12.3], "bonds_at_the_saddle": "Ti–Cl 3.35 Å", "log10_prefactor": 13.0}, {"step": "TiCl2* → TiCl* + Cl*", "rev-vdW-DF2": [-0.32, 0.29, 9.6, 10.2, 10.5], "r²SCAN+rVV10": [-0.4, 0.14, 11.2, 11.5, 11.7], "optB88-vdW": [-0.3, 0.27, 9.9, 10.4, 10.7], "RPBE": [-0.35, 0.02, 12.5, 12.6, 12.6], "bonds_at_the_saddle": "Ti–Cl 3.16 Å", "log10_prefactor": 12.7}, {"step": "TiCl* → Ti* + Cl*", "rev-vdW-DF2": [0.67, 1.21, -0.9, 1.4, 2.9], "r²SCAN+rVV10": [0.66, 1.35, -2.4, 0.1, 1.9], "optB88-vdW": [0.74, 1.2, -0.8, 1.4, 3.0], "RPBE": [0.89, 1.53, -4.3, -1.5, 0.5], "bonds_at_the_saddle": "Ti–Cl 2.95 Å", "log10_prefactor": 12.0}, {"step": "Cl* + Si* → SiCl*", "times": "2", "rev-vdW-DF2": [0.18, 0.89, 3.2, 4.9, 6.0], "r²SCAN+rVV10": [0.22, 1.03, 1.7, 3.6, 4.9], "optB88-vdW": [0.23, 0.97, 2.3, 4.1, 5.4], "RPBE": [-0.05, 0.72, 5.0, 6.3, 7.2], "bonds_at_the_saddle": "Si–Cl 2.57 Å", "log10_prefactor": 12.7}, {"step": "SiCl* + Cl* → SiCl2*", "times": "2", "rev-vdW-DF2": [0.72, 1.12, 0.7, 2.8, 4.3], "r²SCAN+rVV10": [0.73, 1.32, -1.5, 1.0, 2.7], "optB88-vdW": [0.6, 1.06, 1.4, 3.3, 4.7], "RPBE": [0.56, 1.22, -0.4, 1.9, 3.5], "bonds_at_the_saddle": "Si–Cl 2.38 Å", "log10_prefactor": 12.6}, {"step": "SiCl2* → SiCl2(g)", "times": "2", "rev-vdW-DF2": [2.13, 2.13, -4.8, -1.1, 1.5], "r²SCAN+rVV10": [2.53, 2.53, -9.1, -4.6, -1.5], "optB88-vdW": [2.08, 2.08, -4.3, -0.7, 1.9], "RPBE": [1.49, 1.49, 2.0, 4.5, 6.3], "log10_prefactor": 17.6}, {"step": "Ti* → Ti(s)", "reaction_energy_eV": {"rev-vdW-DF2": 0.47, "r²SCAN+rVV10": 0.6, "optB88-vdW": 0.43, "RPBE": 0.49}}, {"step": "1/2 Ti(s) + Si* → 1/2 TiSi2(s)", "times": "2", "reaction_energy_eV": {"rev-vdW-DF2": -0.81, "r²SCAN+rVV10": -0.82, "optB88-vdW": -0.71, "RPBE": -0.78}}]}, {"dose": "SiH4", "sum": "4 SiH4(g) → 8 H2(g) + 4 Si*", "steps": [{"step": "SiH4(g) → SiH4*", "times": "4", "rev-vdW-DF2": [-0.22, 0.0, 5.0, 4.8, 4.7], "r²SCAN+rVV10": [-0.21, 0.0, 4.9, 4.8, 4.7], "optB88-vdW": [-0.21, 0.0, 4.9, 4.7, 4.6], "RPBE": [0.32, 0.32, -0.7, 0.1, 0.7]}, {"step": "SiH4* → SiH3* + H*", "times": "4", "rev-vdW-DF2": [-1.15, 0.08, 12.1, 12.1, 12.1], "r²SCAN+rVV10": [-1.35, 0.06, 12.3, 12.3, 12.3], "optB88-vdW": [-1.08, 0.15, 11.4, 11.5, 11.6], "RPBE": [-1.04, 0.13, 11.5, 11.7, 11.8], "bonds_at_the_saddle": "Si–H 1.80 Å", "log10_prefactor": 12.8}, {"step": "SiH3* → SiH2* + H*", "times": "4", "rev-vdW-DF2": [-0.03, 0.55, 7.9, 8.8, 9.4], "r²SCAN+rVV10": [-0.17, 0.63, 7.0, 8.1, 8.9], "optB88-vdW": [0.05, 0.58, 7.6, 8.6, 9.2], "RPBE": [0.04, 0.59, 7.4, 8.4, 9.1], "bonds_at_the_saddle": "Si–H 2.31 Å", "log10_prefactor": 13.6}, {"step": "SiH2* → SiH* + H*", "times": "4", "rev-vdW-DF2": [-0.49, 0.2, 11.7, 12.0, 12.3], "r²SCAN+rVV10": [-0.51, 0.33, 10.4, 10.9, 11.3], "optB88-vdW": [-0.42, 0.29, 10.8, 11.3, 11.6], "RPBE": [-0.53, 0.17, 12.0, 12.3, 12.5], "bonds_at_the_saddle": "Si–H 2.15 Å", "log10_prefactor": 13.8}, {"step": "SiH* → Si* + H*", "times": "4", "rev-vdW-DF2": [0.02, 0.42, 8.8, 9.5, 10.0], "r²SCAN+rVV10": [-0.03, 0.46, 8.4, 9.2, 9.7], "optB88-vdW": [-0.03, 0.39, 9.2, 9.8, 10.2], "RPBE": [0.08, 0.49, 8.1, 8.9, 9.5], "bonds_at_the_saddle": "Si–H 2.14 Å", "log10_prefactor": 13.2}, {"step": "2 H* → H2*", "times": "8", "note": "Its top is the highest of several saddles.", "rev-vdW-DF2": [0.77, 0.95, 3.6, 5.5, 6.8], "r²SCAN+rVV10": [0.99, 1.16, 1.5, 3.7, 5.3], "optB88-vdW": [0.72, 0.92, 4.0, 5.9, 7.1], "RPBE": [0.57, 0.84, 4.9, 6.5, 7.7], "bonds_at_the_saddle": "H–H 0.77 Å", "log10_prefactor": 13.9}, {"step": "H2* → H2(g)", "times": "8", "rev-vdW-DF2": [0.05, 0.05, 11.1, 11.0, 11.0], "r²SCAN+rVV10": [0.04, 0.04, 11.2, 11.1, 11.0], "optB88-vdW": [0.06, 0.06, 11.0, 10.9, 10.9], "RPBE": [-0.01, 0.0, 11.7, 11.5, 11.4], "log10_prefactor": 11.5}]}]}, "competing_reactions": {"fastest_steps_of_each_reactant_and_ligand": {"TiCl4*": [{"step": "TiCl4* → TiCl3* + Cl*", "values": "as above"}, {"step": "TiCl4* → TiCl4(g)", "rev-vdW-DF2": [0.44, 0.44, 11.6, 12.2, 12.6], "r²SCAN+rVV10": [0.45, 0.45, 11.5, 12.1, 12.5], "optB88-vdW": [0.56, 0.56, 10.3, 11.2, 11.7], "RPBE": [-0.24, 0.0, 13.0, 13.1, 13.1], "log10_prefactor": 16.1}, {"step": "TiCl4* + Si* → TiCl3* + SiCl*", "note": "Its top is the highest of several saddles.", "rev-vdW-DF2": [-1.22, 0.27, 8.7, 9.2, 9.5], "r²SCAN+rVV10": [-1.34, 0.34, 8.0, 8.6, 9.0], "optB88-vdW": [-1.06, 0.39, 7.4, 8.1, 8.6], "RPBE": [-0.39, 0.72, 3.8, 5.2, 6.1], "bonds_at_the_saddle": "Ti–Cl 2.74 Å, Cl–Si 2.24 Å", "log10_prefactor": 11.6}], "SiH4*": [{"step": "SiH4* → SiH4(g)", "rev-vdW-DF2": [0.22, 0.22, 13.0, 13.1, 13.1], "r²SCAN+rVV10": [0.21, 0.21, 13.0, 13.1, 13.1], "optB88-vdW": [0.21, 0.21, 13.0, 13.1, 13.1], "RPBE": [-0.32, 0.0, 13.0, 13.1, 13.1], "log10_prefactor": 15.0}, {"step": "SiH4* → SiH3* + H*", "values": "as above"}, {"step": "SiH4* + Cl* → SiH3* + HCl*", "note": "Its top is the highest of several saddles.", "rev-vdW-DF2": [0.51, 0.98, 3.2, 4.9, 6.0], "r²SCAN+rVV10": [0.52, 1.01, 2.9, 4.6, 5.8], "optB88-vdW": [0.55, 1.08, 2.2, 4.0, 5.3], "RPBE": [0.27, 0.91, 4.0, 5.5, 6.5], "bonds_at_the_saddle": "Si–H 2.18 Å, H–Cl 1.64 Å", "log10_prefactor": 13.5}]}, "the_precursor_alone": {"about": "One dose and purge of the precursor on the clean face at 400 °C, in rev-vdW-DF2's simulation.", "gases_given_off_less_taken_up_per_nm2": {"TiCl4(g)": -2.2, "TiCl3(g)": 2.0, "SiCl2(g)": 0.03}, "left_on_each_nm2": {"Si*": 3.8, "Cl*": 2.5, "TiCl*": 0.3}, "one_of_its_routes": "TiCl4(g) → TiCl3(g) + Cl*", "steps": [{"step": "TiCl4(g) → TiCl4*", "values": "as above"}, {"step": "TiCl4* → TiCl3* + Cl*", "values": "as above"}, {"step": "TiCl3* → TiCl3(g)", "rev-vdW-DF2": [2.46, 2.46, -7.1, -2.7, 0.3], "r²SCAN+rVV10": [2.42, 2.42, -6.6, -2.3, 0.6], "optB88-vdW": [2.48, 2.48, -7.3, -2.9, 0.2], "RPBE": [0.9, 0.9, 9.5, 11.0, 12.0], "log10_prefactor": 18.9}]}, "by_thermodynamics": {"about": "Each reactant's most favourable overall reaction by itself or with the film, whatever its rate, among the calculated solids and this network's gases, by rev-vdW-DF2's free energy at 300 °C.", "TiCl4": "none", "SiH4": {"reaction": "SiH4(g) → Si(s) + 2 H2(g)", "electronic energy, and free energy at 200, 300 and 400 °C with each gas at 1 bar, in eV": {"rev-vdW-DF2": [-0.24, -0.74, -0.84, -0.94], "r²SCAN+rVV10": [-0.18, -0.69, -0.78, -0.88], "optB88-vdW": [-0.2, -0.7, -0.8, -0.9], "RPBE": [0.0, -0.51, -0.6, -0.7]}, "agreement": "The functionals agree on the sign at 300 °C, where they differ by up to 0.24 eV, or 32% of its mean size."}}, "decomposition_in_the_gas": {"method": "Single points in Gaussian bases in our DFT code, on PBE0-D3(BJ) structures, for the single steps that a search with the learned potential OrbMol-v2 found likeliest. Saddles have transition-state theory's rates, and bonds that break without one a ceiling, from rejoining at every collision. The rates are for 10 Pa of the vapour in 100 Pa of N2, and are forward ones alone, so less is lost where the products rejoin. Surfaces, chains and routes of several steps aren't counted, and can be far faster. Against 5 measured rates of silanes' and aluminium alkyls' eliminations at high pressure, the rates were off by a mean factor of 18.1 in ωB97M-V, 19.8 in PBE0-D3(BJ) and 86.0 in r²SCAN-D4. As free-energy barriers, in ωB97M-V, 8 differences between them of over 0.2 eV (0.68 on average) were 29% off, and 100% had the right sign. So ωB97M-V missed our pass mark (tenfold, with differences under 50% off and 85% right in sign). No transition metal's rate was checked, nor the slowing at low pressure. These rates aren't in the simulation.", "TiCl4": {"fastest_at_400_°C": "TiCl4 → TiCl3 + Cl", "log10 of a ceiling on the calculated channels' forward rate per second at 200, 300 and 400 °C": {"ωB97M-V": [-22.1, -15.8, -11.4], "PBE0-D3(BJ)": [-23.9, -17.2, -12.6], "r²SCAN-D4": [-27.6, -20.2, -15.1], "ωB97M(2)": [-24.8, -17.9, -13.2], "CCSD(T)": [-24.4, -17.6, -13.0]}}, "SiH4": {"fastest_at_400_°C": "SiH4 → SiH2 + H2", "doubts": ["This molecule is one of the check's. At 837 °C and high pressure, ωB97M-V's rate for single molecules is 7.4 times too slow."], "log10 of the calculated channels' forward rate per second at 200, 300 and 400 °C": {"ωB97M-V": [-13.9, -9.4, -6.3], "PBE0-D3(BJ)": [-14.8, -10.2, -6.9], "r²SCAN-D4": [-15.2, -10.5, -7.2], "ωB97M(2)": [-14.9, -10.2, -7.0], "CCSD(T)": [-14.4, -9.8, -6.7]}}}}, "simulated_growth": {"about": "Simulated every 25 °C. Growth is the metal's atoms a nm² in the last cycle, and counts from 0.15. It's unlimited, as in chemical vapour deposition, if it's over 30 or if a dose of the precursor by itself still deposits over a quarter as much after 200 to 1,900 s of it, on the shared steps, which lack any traps or routes that this cycle's add. That deposit may then still be changing, by tenfold or more. What one reactant deposits otherwise is named at about that share, and etching is a net loss of the metal. Such rates assume an endless supply of gas. Self-limited growth needn't be saturated, since the cycle may clear the residues that stop a reactant by itself. A window is where growth is self-limited, the metal's share of the deposit is within 9 at.% of the film's, the precursor doesn't go on depositing with its residues, and no foreign solid is named. One is named only if it's favoured at the end of every dose (in unlimited growth, of the precursor's), among the elements and the incomplete set of compounds, nearly all binary, that were calculated. The face also has to hold over one atom a nm² of each of its foreign elements, even if only in whole ligands, so a solid may be favoured within a window too. Of several, the one that gains most for each of its atoms is named, though another may be more stable. Where the cycles swing, and no solid passes that test in all of them, one that passes it in over half of them is named. All four functionals put every checked deposition from a halide, a carbonyl or RuO4 too far uphill, by about half of its enthalpy's mean size, so a lack of growth, or etching, may be false even where they agree.", "rev-vdW-DF2": {"°C": [100, 150, 200, 250, 300, 350, 400], "Ti in a cycle": [0, 0, 0.0093, 0.13, 0.44, 0.92, 2.2], "Si in a cycle": [0, 0, 0.019, 0.26, 0.88, 1.9, 4.3], "Ti from the precursor alone": [0, 0.0095, 0, 0, -0.011, -0.022, "etches all within reach"], "at_250_°C_where_the_cycles_give_no_growth": {"left_on_each_nm2": {"Si*": 15, "Cl*": 4.2}, "most_limiting_step": "TiCl* → Ti* + Cl*, in the dose and purge of TiCl4. Its barrier on the bare face is 1.21 eV. Made ten times faster both ways, it raises the growth a few cycles later from 0.13 to 0.22, the most of 8 tried that pile up no residue. Over the last 20 of 200 more cycles the mean growth is 0.22 with that haste, and 0.13 without. It makes a bare adatom, which real growth may not need."}}, "r²SCAN+rVV10": {"outcomes": {"50 to 400 °C": "no growth of TiSi2", "425 to 500 °C": "etching", "525 to 650 °C": "etching; a dose converts or removes nearly all of the main solid within reach, so the amounts may depend on that assumed depth"}, "°C": [100, 150, 200, 250, 300, 350, 400], "Ti in a cycle": [0, 0, 0, 0, 0.0093, 0.064, -0.01], "Si in a cycle": [0, 0, 0, 0, 0.019, 0.13, -0.021], "Ti from the precursor alone": [0, 0, 0.0058, -0.04, -0.024, "etches all within reach", "etches all within reach"], "where_the_layer_swings_from_cycle_to_cycle_so_that_the_last_ones'_mean_is_given": "250 to 275 °C", "at_400_°C_where_the_cycles_give_no_growth": {"left_on_each_nm2": {"Si*": 15, "Cl*": 3.7}, "most_limiting_step": "SiCl2* → SiCl2(g), in the dose and purge of TiCl4. Its barrier on the bare face is 2.53 eV. Made ten times faster both ways, it raises the growth a few cycles later from -0.01 to 0.44, the most of 9 tried that pile up no residue. Over the last 20 of 200 more cycles the mean growth is 0.44 with that haste, and -0.01 without."}}, "optB88-vdW": {"°C": [100, 150, 200, 250, 300, 350, 400], "Ti in a cycle": [0, 0, 0.015, 0.2, 0.39, 1.1, 1.8], "Si in a cycle": [0, 0, 0.029, 0.39, 0.78, 2.1, 3.6], "Ti from the precursor alone": [0, 0.015, 0, 0, -0.019, "etches all within reach", "etches all within reach"], "at_225_°C_where_the_cycles_give_no_growth": {"left_on_each_nm2": {"Si*": 14, "Cl*": 4.3}, "most_limiting_step": "SiCl2* → SiCl2(g), in the dose and purge of TiCl4. Its barrier on the bare face is 2.08 eV. Made ten times faster both ways, it raises the growth a few cycles later from 0.063 to 0.12, the most of 8 tried that pile up no residue. Over the last 20 of 200 more cycles the mean growth is 0.12 with that haste, and 0.063 without."}}, "RPBE": {"outcomes": {"50 to 650 °C": "no growth of TiSi2"}, "°C": [100, 150, 200, 250, 300, 350, 400], "Ti in a cycle": [0, 0, 0, 0, 0, 0, 0], "Si in a cycle": [0, 0, 0, 0, 0.017, 0, 0], "Ti from the precursor alone": [0, 0, 0, 0, 0, 0, 0], "still_changing_in_the_last_cycle": "325 °C", "at_400_°C_where_the_cycles_give_no_growth": {"left_on_each_nm2": {"Si*": 9.9}, "most_limiting_step": "TiCl4* → TiCl3* + Cl*, in the dose and purge of TiCl4. Its barrier on the bare face is 0.54 eV. Made ten times faster both ways, it raises the growth a few cycles later from 1.3e-05 to 7.2e-05, the most of 12 tried that pile up no residue. Over the last 20 of 200 more cycles the mean growth is 7.9e-05 with that haste, and 1.5e-05 without."}}, "rev-vdW-DF2, if every adsorbate crowds every other": {"50 to 350 °C": "no growth of TiSi2", "425 to 650 °C": "no growth of TiSi2"}}, "one_simulated_cycle": {"about": "Cycle 4 of rev-vdW-DF2's simulation at 350 °C, on each nm². Only the largest amounts are given.", "doses": [{"dose": "TiCl4", "gases_given_off_less_taken_up": {"SiCl2(g)": 1.9, "TiCl4(g)": -1.0, "TiCl3(g)": 0.091}, "left_after_its_purge": {"Si*": 11, "Cl*": 3.7}, "change_in_solids": {"TiSi2(s)": 0.91}}, {"dose": "SiH4", "gases_given_off_less_taken_up": {"H2(g)": 7.5, "SiH4(g)": -3.7, "SiCl2(g)": 0.01}, "left_after_its_purge": {"Si*": 15, "Cl*": 3.7}, "change_in_solids": {}}]}, "simulated_window_up_to_400_°C": {"rev-vdW-DF2": "275 to 400 °C", "r²SCAN+rVV10": "none", "optB88-vdW": "250 to 400 °C", "RPBE": "none", "agreement": "The functionals disagree on whether there is one.", "rev-vdW-DF2, if every adsorbate crowds every other": "375 to 400 °C", "rev-vdW-DF2, if a metal atom can join or leave the film with one halogen, as at a kink": "250 to 400 °C"}}